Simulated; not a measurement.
{"formula": "NaSnSbBr6", "space_group": "P4_2nm", "property": "Mössbauer parameters", "of": {"nucleus": "119Sn"}, "method": {"name": "r²SCAN+rVV10", "program": "dft", "known_error": "In our tests its isomer shifts missed 27 measured ones by 0.12 mm/s on average, and its splittings were typically a quarter off, and too large for tin(II)."}, "notes": ["The parameters are for atoms at rest. Velocities are for the γ ray of 23.87 keV. The splitting has the sign of eQVzz, for the excited level's tabulated quadrupole moment Q of −132 mb (Stone, IAEA, INDC(NDS)-0833, 2021).", "The isomer shift is against CaSnO₃ or SnO₂, from the density at the nucleus by a straight line that is fitted to the measured shifts of 27 sites. How well it ranks similar crystals hasn't been tested.", "Spin–orbit coupling is left out, which can move the gradients at and beside Sn and Sb. In our tests it moved some heavy elements' by next to nothing, and Bi's in Bi₂Se₃ by over half.", "The remaining notes are on the crystal's structure and ground state.", "The gap of a halide in r²SCAN+rVV10 is typically 25 to 35% too narrow, by our tests.", "With spin–orbit coupling a gap in r²SCAN+rVV10 is usually too narrow, so it needn't be nearer the real one than the gap without."], "structure": {"cell": {"a": 6.849, "c": 12.848}, "sites": [["Na", "2a", 0, 0, 0], ["Sn", "2a", 0, 0, 0.3318], ["Sb", "2a", 0, 0, 0.6661], ["Br", "4c", 0.1986, 0.1986, 0.5052], ["Br", "4c", 0.1952, 0.1952, 0.827], ["Br", "4c", 0.2101, 0.2101, 0.1646]], "relaxed_in": "r²SCAN+rVV10", "starting_structure": "a calculated one from the Alexandria database"}, "values": {"sites": {"Sn": {"isomer_shift_mm_per_s": 4.18, "quadrupole_splitting_mm_per_s": 0.16, "Vzz_1e21_V_per_m2": -1.98, "asymmetry": 0.15, "Vzz_axis": "along c"}}}, "ground_state": {"method": "r²SCAN+rVV10", "program": "dft", "energy_above_hull_meV_per_atom": 48, "magnetic_order": "none"}, "notes_on_the_results": {"notes": ["By Löwdin's projections, Sn's valence shell holds 1.94 s and 1.43 p electrons, of which the p orbital along the axis of Vzz holds 0.49 electrons, and the two across it 0.47 each on average. These counts move charge from anions to cations, so they compare only between sites with like neighbours, and to about 0.03 electron. In our tests an imbalance of under 0.2 electron followed the gradient poorly. In a few test crystals an s electron was worth about +3.6 mm/s of shift, and a p electron −0.4."]}, "run_times": {"this_property": ["r²SCAN+rVV10 single point with electric field gradients (18 atoms, 64 k-points): 43 s on 4 vCPUs (Intel Xeon).", "r²SCAN+rVV10 single point (18 atoms, 64 k-points): 70 s on 4 vCPUs (Intel Xeon).", "Together these used 7.5 vCPU-minutes."]}}